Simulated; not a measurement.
{"formula": "CuCrSnS4", "space_group": "Imma", "property": "refractive index and optical absorption", "method": {"name": "r²SCAN by independent particles, moved to HSE06's gap, without excitons, local fields, phonons or spin–orbit coupling", "program": "dft", "known_error": "We have no test on magnets, and in our tests on 54 other crystals with direct gaps over 1.2 eV, it missed the refractive index measured below the gap by 3% on average."}, "notes": ["In a magnet one shift for all transitions is crude, and those within an ion's own shell, which colour many such crystals, are missing.", "HSE06 can open a false gap in a magnetic chalcogenide, pnictide or intermetallic compound of V, Cr, Fe, Co or Ni that is really a metal, or make a real gap far too wide: in one of our tests three times the measured one.", "The onsets share the error of HSE06's gap. In our tests on 44 magnetic insulators of 3d metals, HSE06 missed the measured gap, mostly an edge of absorption, by 0.7 eV on average, and was usually too wide.", "The remaining notes are on the crystal's structure and ground state.", "r²SCAN can choose the wrong magnetic order, or give one to a crystal that really has none."], "caution": "Some of these results are doubtful; see the notes after them.", "values": {"refractive_index_at_long_wavelengths": 3.02, "electronic_permittivity": 9.15, "refractive_index_at_589_nm": 3.55, "refractive_index_at_589_nm_by_polarisation": {"along a": 3.41, "along b": 3.6, "along c": 3.64}, "birefringence_at_long_wavelengths": 0.061, "birefringence_at_589_nm": 0.223, "abbe_number": null, "onset_of_direct_absorption_at_1_per_μm_eV": 1.45, "onset_above_band_gap_eV": 0.18, "onset_of_direct_absorption_at_10_per_μm_eV": 2.33, "direct_absorption_at_589_nm_per_μm": 4.7, "efficiency_of_an_ideal_solar_cell_0.5_μm_thick_by_direct_absorption_percent": 27.6}, "structure": {"cell": {"a": 7.147, "b": 7.283, "c": 10.155}, "sites": [["Cu", "4e", 0, 0.25, 0.6331], ["Cr", "4c", 0.25, 0.25, 0.25], ["Sn", "4a", 0, 0, 0], ["S", "8h", 0, 0.0213, 0.25], ["S", "8i", 0.2487, 0.25, 0.4891]], "relaxed_in": "r²SCAN", "starting_structure": "a calculated one from the Materials Project"}, "ground_state": {"method": "r²SCAN", "program": "dft", "energy_above_hull_meV_per_atom": 0, "magnetic_order": "antiferromagnetic"}, "notes_on_the_results": {"notes": ["Every transition is moved up by 0.57 eV, which makes the least direct gap 1.27 eV, as in HSE06. That is also its band gap.", "The transition across r²SCAN's least direct gap is forbidden or nearly so: its Kane energy 2|p|²/m is under 0.01 eV. The first transition at that point whose mean Kane energy is 1 eV or more lies 0.23 eV higher.", "Some polarisation reaches 1 per μm at 1.42 eV, and at 1.65 eV all of them do, a spread of 0.23 eV. By axis, it is first reached at 1.42 eV along a, 1.65 eV along b and 1.47 eV along c.", "Up to 8 eV, the mean ε₂, smoothed, has peaks of 8.9 at 2.9 eV and 8.5 at 6.9 eV.", "Light of 589 nm lies above the direct gap, so the index there is the real part of a complex one, which we haven't tested and which can change fast with the wavelength. The mean index rises by 0.4834 from 656 to 486 nm, for an Abbe number of 5.3, which doesn't count, since the crystal absorbs at or near those wavelengths.", "Sunlight (AM1.5G) offers 36.7 mA/cm² above the band gap of 1.27 eV, of which a film 500 nm thick on a mirror, with no reflection at its front, absorbs 30.9. With only the radiative loss of a perfect absorber with that gap, a film's efficiency would be 27.6%.", "The remaining notes are on the crystal's structure and ground state.", "Without a U, the gap in r²SCAN of a compound with moments on an open d shell can be several times too narrow."]}, "run_times": {"this_property": ["HSE06 single point with band energies (28 atoms, 18 k-points, bands at 6 k-points, spin-polarised): 51 s on 32 vCPUs (AMD EPYC).", "r²SCAN single point with independent-particle optics, 2 runs (28 atoms, 72 k-points, spin-polarised): 75 s (1 k-point for the optics, 59 empty bands) and 25 min (123 empty bands) on 16 vCPUs (AMD EPYC).", "Together these used 7.5 vCPU-hours."]}}